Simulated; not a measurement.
{"formula": "FeSCl7", "space_group": "P2_1/c", "property": "band gap", "method": {"name": "HSE06, without phonons or spin–orbit coupling", "program": "dft", "known_error": "In our tests on 44 magnetic insulators of 3d metals, HSE06 missed the measured gap, mostly an edge of absorption, by 0.7 eV on average, and was usually too wide."}, "notes": ["Whether the gap is direct is judged in the zone of the magnetic cell, which is twice as large as the crystal's primitive cell and folds its bands.", "Excitations within a partly filled d shell can absorb light far below this gap.", "The remaining notes are on the crystal's structure and ground state.", "r²SCAN+U+rVV10 can choose the wrong magnetic order, or give one to a crystal that really has none."], "structure": {"cell": {"a": 6.33, "b": 11.972, "c": 13.526, "beta": 101.49}, "sites": [["Fe", "4e", 0.115, 0.0174, 0.2355], ["S", "4e", 0.4704, 0.7461, 0.414], ["Cl", "4e", 0.006, 0.5539, 0.1261], ["Cl", "4e", 0.1085, 0.5753, 0.4021], ["Cl", "4e", 0.1546, 0.6652, 0.7253], ["Cl", "4e", 0.3096, 0.1415, 0.6115], ["Cl", "4e", 0.3121, 0.666, 0.003], ["Cl", "4e", 0.3501, 0.1428, 0.9857], ["Cl", "4e", 0.4303, 0.1004, 0.2486]], "relaxed_in": "r²SCAN+U+rVV10 (U = 2.5 eV on Fe)", "starting_structure": "a measured one from the Crystallography Open Database"}, "values": {"band_gap_eV": 3.64, "gap_type": "direct", "least_direct_gap_eV": 3.64, "sizes_of_the_largest_moments_within_atomic_spheres_μB": {"Fe": 3.93, "Cl": 0.15}}, "ground_state": {"method": "r²SCAN+U+rVV10", "program": "dft", "energy_above_hull_meV_per_atom": 0, "band_gap_eV": 2.75, "magnetic_order": "antiferromagnetic"}, "run_times": {"this_property": ["HSE06 single point with band energies (72 atoms, 2 k-points, bands at 1 k-point, spin-polarised): 88 s on 32 vCPUs (Intel Xeon)."]}}